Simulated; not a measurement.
{"material": "amorphous HfAl₂O₅", "defect": "Sn in place of Al", "method": "These results are calculated by density functional theory, in the hybrid HSE06 unless a key names another functional. The film is modelled by 6 periodic cells, with no surface, which were chosen from 8 for a low energy and a wide gap. First the learned potential PET-MAD-S 1.6 quenched them from the melt at about 70 K/ps, with springs to keep hot anions from pairing. r²SCAN then aged each by keeping whichever of over 100 local disturbances lowered it, and r²SCAN+rVV10 relaxed it to zero stress. Plain r²SCAN then relaxed its atoms once more. Each site is a random Al atom of a cell. The film only relaxes about the defect, and isn't melted or annealed with it, so an impurity that was there during growth may be bonded otherwise. Our plane-wave PAW DFT code relaxed each charge at fixed volume and spin, first in r²SCAN (500 eV) from distorted starts and from the neighbouring charges' structures, and then in HSE06 (450 eV) from the best of those, at the k-point (¼, ¼, ¼), with Γ too for the band edges. Spin–orbit coupling and zero-point motion are left out. Charged cells have Kumagai and Oba's correction, and vertical levels that of Gake et al., both in our own code, with the film's dielectric constants from perturbation theory in r²SCAN, at Γ in one to three of its cells.", "known_error": "In our tests, mostly on vacancies, H and main-group guests in oxides and nitrides, a site's thermodynamic level in HSE06 moved by 0.05 eV in VASP at the same structures (root mean square), by 0.2 in a cell four times as large, and by 0.2 with 60% more starts, which moved a mean of six sites by 0.1. Most hardly moved, and a few by 1 eV or more. Those starts moved HSE06's vertical levels by 0.4 eV, and formation energies in both HSE06 and r²SCAN by 0.2, apart from two sites in Si₃N₄. Where we compared them, HSE06's gaps of such cells lay from about 1.5 eV under measured ones (SiO₂ and AlN) to about 1 over (Nb₂O₅), so whether a level near an edge is in a real film's gap isn't settled.", "check_against_measurements": "In HSE06, eleven vertical levels in amorphous oxides were 0.9 eV from measured absorption, photoemission and detrapping energies (root mean square), which misses our bar of 0.6, though an absorption also has the attraction that these leave out. The error in a change was 1.2 eV, against 2.1 for predicting none. HSE06's thermodynamic levels in two silicate glasses failed against redox potentials in melts: under 80% of pairs were in order, and changes were worse than predicting none. A melt compensates each charge and these cells don't, and the errors follow the defect's charge, by about 1 eV for each unit.", "definitions": "A level is the Fermi level at which two relaxed charges are equal in energy, whatever barrier lies between them. A vertical level keeps the atoms of its first charge, and has no attraction between electron and hole. Each method's edges are its own highest filled and lowest empty levels of the same cell with nothing added. They can be tail states, and they and the film's own traps can lie on the miscoordinated atoms that a fast quench leaves. U is the level at which a charge gains an electron less that at which it loses one. It is given only at sites where every carrier is on or beside the defect, and the spin on the Sn changes in both steps with no bond between anions made or broken, so its mean needn't be the difference of the mean levels. A carrier counts as spread if under about half of it lies in a sphere of 15 atoms' volume. So small a cell can't hold a shallow, hydrogen-like state. A state with no unpaired electron is spin-restricted. Each method has its own state of each charge, which is the lowest that it found, except that one with a spread carrier has to be 0.7 eV lower to count, and one with a carrier trapped elsewhere 0.5 eV. Charges that weren't tried can be lower, as the film itself can trap further carriers. A bond is any contact within 0.45 Å of the covalent radii's sum that no third atom bridges at over 80°. Formation energies have the Fermi level at the method's own valence edge, and exchange atoms with grey Sn and fcc Al. They leave out what the glass itself gained, where undoing the defect shows a gain. If the Sn held all the change, its formal valence would be the charge plus 3.", "charges_tried": ["+1", "0", "−1"], "sites": 6, "levels": [{"charges": "+1/0", "above_valence_edge_in_hse06_ev": {"mean": 4.09, "standard_deviation": 0.37, "sites": 6}, "below_conduction_edge_in_hse06_ev": {"mean": 1.64, "standard_deviation": 0.34, "sites": 6}, "above_valence_edge_by_site_in_hse06_ev": [3.8, 4.66, 4.41, 3.94, 4.02, 3.73], "above_valence_edge_in_r2scan_ev": {"mean": 3.2, "standard_deviation": 0.36, "sites": 6}}, {"charges": "0/−1", "above_valence_edge_in_hse06_ev": {"mean": 2.91, "standard_deviation": 0.48, "sites": 6}, "below_conduction_edge_in_hse06_ev": {"mean": 2.82, "standard_deviation": 0.47, "sites": 6}, "above_valence_edge_by_site_in_hse06_ev": [3.41, 2.29, 2.78, 2.69, 3.56, 2.73], "above_valence_edge_in_r2scan_ev": {"mean": 2.1, "standard_deviation": 0.49, "sites": 6}}, {"charges": "+1/−1", "above_valence_edge_in_hse06_ev": {"mean": 3.5, "standard_deviation": 0.21, "sites": 6}, "below_conduction_edge_in_hse06_ev": {"mean": 2.23, "standard_deviation": 0.17, "sites": 6}, "above_valence_edge_by_site_in_hse06_ev": [3.61, 3.48, 3.6, 3.31, 3.79, 3.23], "above_valence_edge_in_r2scan_ev": {"mean": 2.65, "standard_deviation": 0.2, "sites": 6}}], "vertical_levels": [{"from_charge": "+1", "to_charge": "0", "above_valence_edge_in_hse06_ev": {"mean": 5.47, "standard_deviation": 0.07, "sites": 4}, "below_conduction_edge_in_hse06_ev": {"mean": 0.22, "standard_deviation": 0.22, "sites": 4}, "above_valence_edge_by_site_in_hse06_ev": [5.49, null, null, 5.38, 5.49, 5.54], "notes_on_hse06": ["At 2 of the 6 sites there is no value, as a carrier lay away from the defect, the orbital nearest the gap wasn't the defect's, the changed state wasn't found on it, or a calculation failed. The mean leaves such sites out.", "At 1 of the 6 sites it lies within the conduction band."]}, {"from_charge": "0", "to_charge": "+1", "above_valence_edge_in_hse06_ev": {"mean": 2.12, "standard_deviation": 0.26, "sites": 6}, "below_conduction_edge_in_hse06_ev": {"mean": 3.61, "standard_deviation": 0.25, "sites": 6}, "above_valence_edge_by_site_in_hse06_ev": [2.1, 2.11, 2.54, 2.0, 2.22, 1.74]}, {"from_charge": "0", "to_charge": "−1", "above_valence_edge_in_hse06_ev": {"mean": 5.0, "standard_deviation": 0.15, "sites": 6}, "below_conduction_edge_in_hse06_ev": {"mean": 0.73, "standard_deviation": 0.12, "sites": 6}, "above_valence_edge_by_site_in_hse06_ev": [5.06, 5.09, 5.13, 4.88, 5.09, 4.76]}, {"from_charge": "−1", "to_charge": "0", "above_valence_edge_in_hse06_ev": {"mean": 1.2, "standard_deviation": 0.42, "sites": 6}, "below_conduction_edge_in_hse06_ev": {"mean": 4.53, "standard_deviation": 0.43, "sites": 6}, "above_valence_edge_by_site_in_hse06_ev": [1.72, 0.55, 1.18, 1.07, 1.61, 1.08]}], "u_by_charge_in_hse06_ev": {"0": {"mean": -1.18, "standard_deviation": 0.75, "sites": 6}}, "states_in_hse06": [{"charge": "+1", "sites_where_it_is_the_lowest_of_the_charges_tried_somewhere_in_the_gap": 6, "sites_by_unpaired_electrons": {"0": 6}, "bonds_of_the_added_Sn": {"O": {"mean_number": 5.3, "mean_length_angstrom": 2.03}}, "formation_energy_in_r2scan_ev": {"mean": 2.71, "standard_deviation": 0.36, "sites": 6}}, {"charge": "0", "sites_by_where_its_carriers_lie": {"on or beside the defect": 6}, "sites_where_it_is_the_lowest_of_the_charges_tried_somewhere_in_the_gap": 0, "sites_by_unpaired_electrons": {"1": 6}, "sites_by_element_with_most_spin": {"Sn": 6}, "spin_on_the_added_Sn_where_the_state_has_unpaired_electrons": {"mean": 0.4, "standard_deviation": 0.03, "sites": 6}, "bonds_of_the_added_Sn": {"O": {"mean_number": 4.8, "mean_length_angstrom": 2.11}}, "formation_energy_in_r2scan_ev": {"mean": 5.91, "standard_deviation": 0.64, "sites": 6}}, {"charge": "−1", "sites_by_where_its_carriers_lie": {"on or beside the defect": 6}, "sites_where_it_is_the_lowest_of_the_charges_tried_somewhere_in_the_gap": 6, "sites_by_unpaired_electrons": {"0": 6}, "bonds_of_the_added_Sn": {"O": {"mean_number": 3.8, "mean_length_angstrom": 2.15}, "Al": {"mean_number": 0.5, "mean_length_angstrom": 2.8}, "Hf": {"mean_number": 0.3, "mean_length_angstrom": 3.25}}, "formation_energy_in_r2scan_ev": {"mean": 8.01, "standard_deviation": 0.36, "sites": 6}}], "film": {"cells": 6, "atoms_in_a_cell": {"Al": 28, "Hf": 14, "O": 70}, "atoms_of_all_its_cells_by_number_of_bonds_in_r2scan": {"Al": {"4": 67, "5": 84, "6": 17}, "Hf": {"5": 4, "6": 35, "7": 39, "8": 6}, "O": {"2": 12, "3": 315, "4": 93}}, "density_in_r2scan_rvv10_g_per_cm3": 5.79, "static_dielectric_constant_in_r2scan": 13.41, "electronic_dielectric_constant_in_r2scan": 3.41, "gap_in_hse06_ev": 5.73, "gap_in_r2scan_ev": 4.59, "cells_found_to_trap_one_hole_stably_with_nothing_added_in_hse06": "6 of 6", "level_of_that_hole_above_valence_edge_in_hse06_ev": {"mean": 0.83, "standard_deviation": 0.22, "sites": 6}, "cells_found_to_trap_one_electron_stably_with_nothing_added_in_hse06": "6 of 6", "level_of_that_electron_above_valence_edge_in_hse06_ev": {"mean": 5.22, "standard_deviation": 0.3, "sites": 6}}, "run_times": ["a batch of r²SCAN relaxations in our DFT code, 100 runs (112 atoms): 14 to 1,074 s each on 16 vCPUs (AMD EPYC).", "a batch of r²SCAN single points in our DFT code, 6 runs (112 atoms): 10 to 14 s each on 16 vCPUs (AMD EPYC).", "a batch of HSE06 relaxations in our DFT code, 31 runs (112 atoms): 82 to 662 s each on 16 vCPUs (AMD EPYC, Intel Xeon).", "a batch of HSE06 single points in our DFT code, 12 runs (112 atoms): 27 to 717 s each on 16 vCPUs (AMD EPYC)."]}